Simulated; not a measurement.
{"formula": "NiPt3", "space_group": "Pm-3m", "property": "dilute substitutional solute", "of": {"solute": "Zn"}, "method": {"name": "r²SCAN supercell, relaxed in a fixed cell and corrected for its strain", "program": "dft", "known_error": "In pure non-magnetic metals, plain r²SCAN missed 22 measured heats of solution by 0.13 eV on average and up to 0.5, 32 changes of volume by 0.6 Å³ and up to 3.8, with transition metals' the worst, and 18 bindings with a vacancy by 0.07 eV and up to 0.2, and all three heats at saturation were 0.3 to 0.7 eV too high; no compound was checked; no magnet was checked in this functional."}, "notes": ["One atom of Zn took the place of one of Ni or Pt in an antiferromagnetic supercell of 48 atoms that repeats every 9.4 Å, and the atoms were relaxed in the fixed cell. Each of two unlike sites was calculated.", "The values leave out spin–orbit coupling.", "The remaining notes are on the crystal's structure and ground state.", "r²SCAN can give a metal moments that are too large, or that the real one lacks, and can choose the wrong order."], "values": {"replaces": "Ni", "heat_of_solution_from_its_element_eV": -1.44, "chemical_potential_of_the_replaced_atom_for_that_heat_from_its_element_eV": -0.31, "heat_of_solution_at_saturation_eV": 0.03, "change_of_volume_Å3_per_solute_atom": 1.9}, "structure": {"cell": {"a": 3.851}, "sites": [["Ni", "1a", 0, 0, 0], ["Pt", "3c", 0, 0.5, 0.5]], "relaxed_in": "r²SCAN", "starting_structure": "a calculated one from the Materials Project"}, "ground_state": {"method": "r²SCAN", "program": "dft", "energy_above_hull_meV_per_atom": 13, "magnetic_order": "antiferromagnetic"}, "notes_on_the_results": {"notes": ["Its heat of solution on Ni is −1.44 eV, counted from hcp Zn (space group P6_3/mmc), so dissolving it gives off heat. That is for the growth of the host that favours the solute most, with a chemical potential, counted from the element at 0 K, of −0.31 eV for Ni, in equilibrium with solid NiPt₂ from Alexandria and solid Ni₂Pt₇ from Alexandria. The heat would be −1.02 eV on Pt, in the growth that favours each. At saturation the heat on Ni is 0.03 eV, with chemical potentials, counted from the elements at 0 K, of −1.47 eV for Zn and −0.31 eV for Ni, in equilibrium with solid NiPt₂ from Alexandria, solid Ni₂Pt₇ from Alexandria and solid Pt₇Zn (structure by analogy). That heat depends on how stable solid NiPt₂, solid Ni₂Pt₇ and solid Pt₇Zn really are, for which only a predicted structure was used. The higher the heat at saturation, the less dissolves.", "With the Zn on Ni, relaxing moves the nearest atoms: 12 Pt by 0.01 Å outwards on average. The Zn stays on the site, and as nearest neighbours has 12 Pt at 2.73 to 2.76 Å. By the cell's stress and the host's bulk modulus, each atom of Zn would swell the crystal by 1.9 Å³, or 13% of a mean atom's volume. The Zn itself has next to no moment. The cell has a net moment of 1.79 μB.", "On Pt the Zn would change the volume by −2.2 Å³, and has 8 Pt at 2.64 to 2.70 Å and 4 Ni at 2.72 Å.", "No site between the atoms was calculated. Each cell was relaxed again after the Zn had been pushed 0.3 Å off its place, so that no symmetry could hold it. That gained no more than 0.02 eV. A lower form may still have been missed. Zero-point motion and the entropy of vibrations are left out.", "The remaining notes are on the crystal's structure and ground state.", "Another structure of this formula, one built by analogy with a form of CoPt₃, in space group R-3m, lies 10 meV per atom below the crystal."]}, "run_times": {"this_property": ["Choice of a supercell: 3 s on 16 vCPUs (AMD EPYC).", "r²SCAN single point, 3 runs (8 atoms, 1,296 k-points, spin-polarised): 2.0 to 4.1 min each on 4 vCPUs (AMD EPYC), summing to 9.6 min.", "r²SCAN single point, 3 runs (48 atoms, 6×6×6 k-mesh, spin-polarised): 8.0 to 18 min each on 16 vCPUs (AMD EPYC), summing to 35 min.", "r²SCAN relaxation in a fixed cell, 6 runs (48 atoms, 3×3×3 k-mesh, spin-polarised): from 99 s (4 steps) to 5.3 min (5 steps) on 16 vCPUs (AMD EPYC), summing to 18 min.", "Together these used 15 vCPU-hours.", "Its runs, timed or not, include those on the perfect crystal, but not any shared ones behind its elements' energies and its competing phases."]}}